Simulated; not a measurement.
{"formula": "Fr2NbAt6", "space_group": "I4/mmm", "property": "band gap", "method": {"name": "HSE06, without phonons or spin–orbit coupling", "program": "dft", "known_error": "In our one test on a magnet of a 4d or 5d metal HSE06's gap was about 2 eV wider than the measured one, and in 44 magnetic insulators of 3d metals it missed by 0.7 eV on average."}, "notes": ["Whether the gap is direct is judged in the zone of the magnetic cell, which is twice as large as the crystal's primitive cell and folds its bands.", "HSE06 with spin–orbit coupling isn't set up here for magnets.", "Spin–orbit coupling, which is left out, may change this gap.", "An atomic sphere holds only a third to three quarters of a 4d or 5d ion's spin.", "The remaining notes are on the crystal's structure and ground state.", "Nearly all the compounds of At and Fr from which the hull is built are copies of like elements' compounds, so a missing competing phase is likelier than usual.", "Spin–orbit coupling, left out unless a result names it, is strong in At. In our r²SCAN tests it raised four astatides' formation energies by 0.2 eV per At atom, lowered KAtF₄'s by as much, and narrowed the astatides' gaps by up to 0.9 eV.", "The ground state's band edges weren't searched for again with spin–orbit coupling, so its gap with that may be too wide. The ground state's two gaps alone don't show whether spin–orbit coupling has inverted the bands.", "r²SCAN+rVV10 can choose the wrong magnetic order, or give one to a crystal that really has none."], "caution": "The crystal's structure or ground state is in some doubt; see the notes after the results.", "values": {"band_gap_eV": 1.14, "gap_type": "direct", "least_direct_gap_eV": 1.14, "band_gap_with_spin_orbit_eV": null, "sizes_of_the_largest_moments_within_atomic_spheres_μB": {"Nb": 0.82}}, "structure": {"cell": {"a": 8.545, "c": 11.36}, "sites": [["Fr", "4d", 0, 0.5, 0.25], ["Nb", "2a", 0, 0, 0], ["At", "4e", 0, 0, 0.2531], ["At", "8h", 0.2426, 0.2426, 0]], "relaxed_in": "r²SCAN+rVV10", "starting_structure": "a guess, made by putting other elements into another crystal's structure, with its cell estimated from like compounds, by learned potentials and a fit to DFT's volumes"}, "ground_state": {"method": "r²SCAN+rVV10", "program": "dft", "energy_above_hull_meV_per_atom": 0, "band_gap_eV": 0.23, "band_gap_with_spin_orbit_eV": 0.07, "magnetic_order": "antiferromagnetic"}, "notes_on_the_results": {"notes": ["The remaining notes are on the crystal's structure and ground state.", "The crystal's relaxation began in space group Fm-3m with 9 atoms in the primitive cell, and didn't keep that symmetry.", "Calculated moments can open a gap as narrow as this crystal's in one that is really a metal, as r²SCAN's do in TaSe₂, though a real gap may also be wider."]}, "run_times": {"this_property": ["HSE06 single point with band energies, 2 runs (18 atoms, 4 k-points, spin-polarised): 31 s (bands at 1 k-point) and 1.7 min (bands at 3 k-points) on 32 vCPUs (Intel Xeon)."]}}